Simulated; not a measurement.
{"step": "Ir(C2H4)2(Cp)* + O* → Ir(C2H4)2* + cyclo[CH(O)CHCHCHCH]*", "abbreviations": {"Cp": "cyclopentadienyl, C5H5"}, "face": "Ir(111)", "about": "Part of a network of reactions for the thermal atomic layer deposition of Ir on itself. In rev-vdW-DF2's tests of this slab with Cl, CO and an adatom, a finer k-mesh than the energies' moved an energy of adsorption by up to 0.02 eV (1.0%), a wider cell (where the site was the same) by 0.05 eV (2.3%), and more held layers by 0.06 eV (2.9%), where the percentages are of those energies' mean size.", "method": "Plane-wave PAW DFT in our DFT code. rev-vdW-DF2 made the structures and vibrations, from starts that learned potentials proposed, and r²SCAN+rVV10, optB88-vdW and RPBE are single points on those structures. optB88-vdW is close kin to rev-vdW-DF2, so their agreement shows little, and RPBE has no dispersion, so it binds large fragments too weakly. A star marks what is adsorbed. Each fragment is alone in its cell on a clean face, where a film that grows is crowded and rough. Energies are electronic, with no zero-point energy unless they say so. The slab is Ir150, with its lowest 100 atoms held, in a cell of 1.61 nm² by 32.5 Å, with a dipole correction. Its k-mesh is 2×2 shifted for structures and 3×3 shifted for energies, which are extrapolated from a Gaussian smearing of 0.2 eV. Each energy had a search for lower electronic states. rev-vdW-DF2's also tested for a magnet, and the other methods have spin only where it found one. Wavenumbers are with the slab held still, so by the reduced mass the stretch of a bond to one of its atoms is too low, by up to about half where that atom is much the lighter. Reactants and products are each at their lowest found, and apart, from runs that aren't among those timed here. For a metal complex that any cycle doses, a whole silane, H2, O2, O3 and N2O, that is only among the forms in which it lands from the gas. Atoms count as bonded within 1.22 times the sum of their covalent radii plus 0.1 Å, and hollows of different stacking aren't told apart.", "search": "The learned potential PET-MAD began 64 scans, and refined the lowest. Another learned potential climbed from 32 copies of the lowest tops. DFT tried 4 of the lowest paths, and a lower one may exist. Moves between sites and conformers are taken to be faster than the step. One calculator jumped between all these structures, which is the likely cause of any warning on its trajectory's energy.", "known_errors": ["Against 15 barriers of small molecules on Ru, Rh, Ir and NiAl, derived from measurements (three are those of functionals that match molecular beams, one of them RPBE), the mean absolute error was 0.41 eV (46% of the mean size) in rev-vdW-DF2, 0.50 (55%) in r²SCAN+rVV10, 0.35 (39%) in optB88-vdW and 0.16 (18%) in RPBE. On average rev-vdW-DF2 put the 7 from the gas 0.56 eV (77%) too low, the 5 splittings on the surface 0.29 eV (31%) too low and the 3 recombinations 0.28 eV (22%) too high. In rev-vdW-DF2, 29 differences between them of over 0.2 eV (0.87 on average) were 58% off, and 86% had the right sign. So rev-vdW-DF2 missed our pass mark (0.2 eV and 25%, with differences under 50% off and 85% right in sign). RPBE met it. Trends between faces are barely tested. No measured case had a halogen, a precursor or a large ligand, or was on Mo or a silicide.", "In all 26 whole reactions that were checked against tabulated enthalpies (of metal halides, carbonyls and RuO₄), all four methods put the way from the gaseous precursor to the film too far uphill, by a mean 1.6 to 1.9 eV a molecule (47% to 57% of the mean size). Their spread doesn't show this error, and how it's shared among the steps is unknown.", "A random 162 steps were searched again on PET-MAD alone, about three times as hard and from another seed. In rev-vdW-DF2 its top was over 0.1 eV lower (about 14% of a typical barrier) in 24, and that much higher in 11. Only 10 of the lower ones were converged saddles that lead to the products, and those were at most 0.5 eV lower.", "As a test of the program alone, VASP made r²SCAN+rVV10 single points on the same structures for 1099 steps of smaller fragments without spin. Its barriers differed from our DFT code's by a mean 0.004 eV (0.6% of their mean size), and by at most 0.03."], "outcome": "On the lowest proposed path DFT couldn't converge this step's saddle, so the barrier is only an estimate, which may be too high or too low. The top is no stationary point: DFT relaxed it with its reacting coordinates held where PET-MAD's path was highest, and with springs on any other bond within the adsorbate that was about to part. ", "reaction_energy_eV": {"rev-vdW-DF2": -2.3, "r²SCAN+rVV10": -2.56, "optB88-vdW": -2.18, "RPBE": -1.4, "range": "1.16 eV, 55% of their mean size (0.38 eV without RPBE)", "signs": "agree"}, "in_rev-vdW-DF2": {"apart": {"Ir(C2H4)2(Cp)*": "C to 1 Ir", "O*": "O to 3 Ir", "Ir(C2H4)2*": "Ir to 3 Ir; C to 1 Ir", "cyclo[CH(O)CHCHCHCH]*": "O to 1 Ir; C to 1 Ir (×4)"}, "at_the_top": {"bonds_to_the_slab_Å": {"Ir1–Ir(s)": [2.85, 3.05], "C14–Ir(s)": [2.04], "C16–Ir(s)": [2.18], "C22–Ir(s)": [2.28], "O24–Ir(s)": [1.98, 2.06, 2.09]}, "own_bonds_Å": {"Ir1–C2": 2.13, "Ir1–C5": 2.16, "C2–C5": 1.44, "Ir1–C8": 2.15, "Ir1–C11": 2.15, "C8–C11": 1.42, "Ir1–C14": 2.13, "Ir1–H15": 1.75, "C14–H15": 1.27, "Ir1–C16": 2.33, "C14–C16": 1.53, "C16–C18": 1.46, "C18–C20": 1.36, "C14–C22": 1.51, "C20–C22": 1.46}, "bader_charge_e": -0.64, "bader_charges_e": {"Ir1": 0.51, "C2": -0.09, "C5": -0.09, "C8": -0.09, "C11": -0.09, "C14": -0.22, "C16": -0.23, "C18": -0.03, "C20": -0.02, "C22": -0.08, "O24": -0.79}, "work_function_eV": {"clean": 5.75, "with_it": 4.59}, "d_band_centre_of_the_bonded_atoms_when_clean_eV": -2.13, "largest_move_of_a_slab_atom_Å": 0.16, "wavenumbers_cm-1": "17 49 53 74 110 132 144 147 182 199 239 265 276 284 320 374 388 416 422 499 504 508 547 570 660 724 747 769 772 779 801 806 813 846 878 888 900 906 964 971 986 997 1005 1013 1046 1087 1155 1171 1179 1181 1186 1193 1265 1329 1414 1432 1464 1475 1484 1831 2712 3002 3008 3011 3012 3027 3079 3083 3099 3104 3112 3124"}}, "notes": ["Ir(C2H4)2(Cp)* is taken as it lands from the gas, with no full bond from its Ir to the slab. A form with one may be much lower, and may be the one in which it lands on another face.", "Whatever has over nine atoms other than H is in a wider cell than the rest. Each energy is taken against its own cell's clean slab."], "run_times": ["a search for a fragment's poses with the learned potential PET-MAD (173 atoms): 1,392 s on 16 vCPUs (AMD EPYC).", "a search for a step's saddles with the learned potential PET-MAD (174 atoms): 11,978 s on 16 vCPUs (AMD EPYC).", "rev-vdW-DF2 search for a saddle and its ends in our DFT code, with the learned potential PET-MAD choosing the steps (174 atoms): 17,572 s on 16 vCPUs (AMD EPYC).", "rev-vdW-DF2 relaxation of a slab in our DFT code (150 atoms): 177 s on 16 vCPUs (AMD EPYC).", "a run of our DFT code that needed more memory, 2 runs (150 to 174 atoms): 257 to 445 s each on 16 vCPUs (AMD EPYC).", "rev-vdW-DF2 single point on a slab in our DFT code, with a search for lower electronic states, 2 runs (150 to 174 atoms): 939 to 979 s each on 32 vCPUs (AMD EPYC).", "r²SCAN+rVV10 single point on a slab in our DFT code, with a search for lower electronic states, 2 runs (150 to 174 atoms): 796 to 892 s each on 16 vCPUs (AMD EPYC).", "optB88-vdW single point on a slab in our DFT code, with a search for lower electronic states, 2 runs (150 to 174 atoms): 234 to 342 s each on 16 vCPUs (AMD EPYC).", "RPBE single point on a slab in our DFT code, with a search for lower electronic states, 2 runs (150 to 174 atoms): 158 to 252 s each on 16 vCPUs (AMD EPYC).", "rev-vdW-DF2 single point on a slab in our DFT code, with a search for lower electronic states (150 atoms): 92 s on 16 vCPUs (AMD EPYC).", "searches for saddles and their ends with a learned potential, and not DFT (174 atoms): 28 s on one shared H100.", "rev-vdW-DF2 force constants of an adsorbate by finite differences in our DFT code, 4 runs (174 atoms): 1,856 to 3,173 s each on 16 vCPUs (AMD EPYC, Intel Xeon)."]}